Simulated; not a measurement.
{"formula": "SrHfBi3", "space_group": "Pbcm", "property": "orbital make-up of the electronic states", "method": {"name": "r²SCAN+rVV10, with Löwdin's projections of the states", "program": "our DFT code", "known_error": "In our tests on 61 crystals, our DFT code and VASP agreed within 0.05 eV on a centre and 1 point on a share nine times in ten, but another choice of orbitals often changes a share by 10 to 60% of itself, and typically moves a centre by 0.1 eV, or by 0.3 for an early metal's d and 0.7 for a metal's p."}, "notes": ["Our DFT code projects the states on free atoms' orbitals, made orthogonal by Löwdin's method, and our own script averages over energy, so counts and shares are approximate.", "A shell's centre is the mean energy of the middle 80% of its filled states, over all its element's atoms, and its marks are the means around their 10% and 90% points. Its count includes its share of the bonds, so a formally empty shell has one too.", "Energies are from the Fermi level, and states are counted down to −17 eV. A shell may have gaps between its marks, so its centre is a mean and needn't be a level. Weight in a distant band can pull a mark far out, and the centre too.", "Densities of states are of both spins, and are converged to about 5%, except beside narrow peaks and in dips. Those at the Fermi level are averaged over about 0.1 eV, so beside a steep edge they take in its tail.", "The rest of the states lies in shells that aren't named, such as most elements' outer s, or in no orbital, as between the atoms. Most metals' empty p shells aren't projected on, so their neighbours' counts and shares take in part of that weight.", "The empty d shell of Sr is projected on for the shares, and not for the counts.", "The d shell of Sr is wide enough to take in part of the neighbours' states, so its weight at the Fermi level can be too high.", "These states are calculated without spin–orbit coupling, which would split Bi 6p and Hf 5d."], "structure": {"cell": {"a": 14.434, "b": 6.569, "c": 6.603}, "sites": [["Sr", "4d", 0.1862, 0.017, 0.25], ["Hf", "4c", 0.5888, 0.25, 0], ["Bi", "4c", 0.9949, 0.25, 0], ["Bi", "4d", 0.2782, 0.5124, 0.25], ["Bi", "4d", 0.4262, 0.1222, 0.25]], "relaxed_in": "r²SCAN+rVV10", "starting_structure": "a calculated one from the Alexandria database"}, "values": {"filled_shells": {"Hf 5d": {"electrons_per_atom": 3.0, "centre_eV": -2.03, "lower_mark_eV": null, "upper_mark_eV": -0.4}, "Bi 6s": {"electrons_per_atom": 1.8, "centre_eV": -10.69, "lower_mark_eV": -11.8, "upper_mark_eV": -7.6}, "Bi 6p": {"electrons_per_atom": 3.7, "centre_eV": -2.21, "lower_mark_eV": -4.4, "upper_mark_eV": -0.7}}, "states_at_the_fermi_level_per_eV_per_atom": 0.51, "mean_states_per_eV_per_atom_in_ranges_from_the_fermi_level": {"−1.5 to 0 eV": 0.71, "−0.3 to 0 eV": 0.54, "0 to 0.3 eV": 0.46, "0 to 1.5 eV": 0.39}, "shares_at_the_fermi_level_percent": {"Bi 6p": 49, "Hf 5d": 32, "Sr 4d": 13, "Bi 6s": 3, "the rest": 4}, "states_at_the_fermi_level_per_eV_per_atom_of_its_element": {"Sr 4d": 0.33, "Hf 5d": 0.81, "Bi 6s": 0.027, "Bi 6p": 0.41}}, "ground_state": {"method": "r²SCAN+rVV10", "program": "our DFT code", "energy_above_hull_meV_per_atom": 22, "magnetic_order": "none"}, "notes_on_the_results": {"notes": ["Part of Hf 5d lies far down, among the s bands, which pull its lower mark down to −7.2 eV, so that isn't given as a value.", "Within 1.5 eV of the Fermi level the density of states, per eV and atom and averaged over about 0.1 eV, is highest (1.01) at −1.20 eV. Within 1.5 eV of the Fermi level it is lowest (0.31) at +0.75 eV."]}, "run_times": {"this_property": ["Our DFT code, r²SCAN+rVV10 single point with density of states, 2 runs (20 atoms, 108 k-points, 500-point k-mesh for the density of states): 2.8 to 3.5 min each on 16 vCPUs (Intel Xeon).", "Of these, the runs added for the analysis of the shells (methods run: r²SCAN+rVV10) used 44 vCPU-minutes.", "Of these, the runs added for the analysis of the Fermi level (methods run: r²SCAN+rVV10) used 55 vCPU-minutes.", "A calculation may also rest on runs that weren't added for it."]}}